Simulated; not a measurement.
{"material": "amorphous Zr₉₀Hf₁₀ oxynitride with 9% N", "family": "amorphous high-κ oxides", "design": {"base": "Zr", "second": "Hf", "second_percent": 10, "third": null, "third_percent": 0, "fourth": null, "fourth_percent": 0, "nitrogen": 9}, "nominal_atomic_percent": {"Hf": 3.43, "N": 5.91, "O": 59.77, "Zr": 30.89}, "method": "One cell of this glass, which learned potentials quenched from the melt and DFT then relaxed. One cell's values scatter about the glass's. Springs kept the hot anions from pairing. So fast a quench leaves more disorder than a real glass has, and the composition may really crystallise or unmix. VASP then calculated the cells in r²SCAN+rVV10 at one k-point, without spin. A cell counts as relaxed if no force is over 0.15 eV/Å. A learned potential proposes how the ions follow a strain or a field, and directions in which it slides are pinned. That can leave one cell's modulus a fifth too high. The moduli are Voigt's averages, an upper bound. Neighbours are counted within 1.32 times the cation's usual distance to its three nearest anions, and their means are over the cations. The mean bond length averages each kind of bond's median. The formation energy is from the elements' crystals and molecules, whose runs had their own cutoff and k-meshes, with no correction. The electrons' responses are plain r²SCAN's. The spectrum is of independent electrons on a finer mesh, with the empty bands raised by HSE06's shift. Tauc's line is fitted where α is 30,000 to 200,000 per cm, and no gap is given where it ends well below the cells' lowest transitions. The index is at 633 nm, from ε∞ in a finite field, with that spectrum's dispersion.", "check_against_measurements": {"summary": "Against measurements on dense films and bulk glasses of oxides and oxynitrides, this method's mean error, and its root-mean-square error in a change, were: density 1% low and 5% (45 cases); Young's modulus 18% low and 21% (29 cases); index 1% high and 3% (34 cases); dielectric constant κ 3% low and 37% (76 cases); Tauc gap 13% low and 23% (31 cases, and 1 with no value). Over amorphous materials of all sorts, they were 1% high and 2% for 50 bond lengths, and 1% high and 13% for 53 coordination numbers. No formation energy or thermal conductivity was compared.", "properties": {"density": {"bar": "met", "least_change_taken_as_resolved": "12%"}, "Young's modulus": {"bar": "missed, with an error in a change of 21% (23% among films), against a bar of 11% and 64% for predicting no change", "least_change_taken_as_resolved": "26%"}, "refractive index": {"bar": "missed, with an error in a change of 4.1% among films, against a bar of 3.5% and 19% for predicting no change", "least_change_taken_as_resolved": "7%"}, "dielectric constant κ": {"bar": "missed, with an error in a change of 37% (45% among films), against a bar of 15% and 90% for predicting no change", "least_change_taken_as_resolved": "57%"}, "Tauc gap": {"bar": "missed, with an error in a change of 23%, against a bar of 9% and 39% for predicting no change", "least_change_taken_as_resolved": "26%"}, "mean bond length": {"bar": "missed, with an error in a change of 2.7% among films, against a bar of 2% and 22% for predicting no change", "least_change_taken_as_resolved": "4%"}, "mean coordination number": {"bar": "missed, with an error in a change of 13% (15% among films), against a bar of 10% and 69% for predicting no change", "least_change_taken_as_resolved": "17%"}}}, "known_limit": "In the comparison with measurements, five of nine films with much La or Zr had a calculated κ of 1.6 to 1.8 times the measured one, though two of LaLuO₃ had a third too little. So a rise in κ that comes from adding either may not be real.", "atoms_in_the_cell": {"Hf": 4, "N": 6, "O": 61, "Zr": 31}, "density_g_per_cm3": 6.139, "youngs_modulus_gpa": 147.766, "mean_coordination": 6.543, "mean_bond_length_angstrom": 2.148, "formation_energy_ev_per_atom": -3.477, "bulk_modulus_gpa": 112.387, "shear_modulus_gpa": 57.682, "failures": [], "structure_from_the_learned_potential": {"cubic_cell_side_angstrom": 10.781, "positions_angstrom": {"Hf": [[7.745, 1.764, 0.854], [4.361, 2.086, 2.108], [4.856, 8.797, 8.028], [1.341, 1.525, 5.529]], "N": [[1.079, 8.182, 7.983], [2.125, 3.286, 6.48], [4.846, 1.717, 4.033], [5.211, 1.331, 6.633], [3.519, 8.387, 0.703], [3.668, 0.333, 1.197]], "O": [[6.424, 9.729, 7.112], [1.472, 2.8, 3.957], [3.942, 4.378, 8.593], [9.641, 4.364, 7.259], [5.261, 6.116, 3.475], [7.739, 1.306, 9.673], [3.683, 6.156, 5.678], [8.843, 9.719, 5.057], [1.086, 10.367, 1.096], [1.074, 2.351, 1.256], [0.176, 4.717, 2.127], [5.886, 7.357, 6.753], [3.169, 9.425, 9.059], [0.759, 8.369, 2.62], [3.651, 6.998, 8.163], [7.058, 4.781, 6.685], [9.832, 2.934, 9.41], [7.232, 4.285, 4.073], [3.478, 3.8, 2.724], [8.997, 7.409, 7.189], [3.354, 5.753, 0.096], [1.28, 5.421, 5.009], [0.742, 0.055, 9.389], [8.88, 8.241, 10.158], [6.571, 0.033, 1.485], [6.253, 8.004, 1.439], [8.936, 5.677, 9.474], [7.441, 1.028, 4.771], [2.353, 6.019, 2.475], [7.159, 7.46, 4.477], [9.051, 3.163, 1.595], [2.335, 10.653, 4.092], [7.618, 3.772, 10.493], [3.731, 8.943, 6.209], [8.697, 10.729, 7.621], [5.855, 8.111, 9.68], [2.797, 0.687, 6.68], [5.958, 2.674, 1.16], [7.839, 2.323, 6.953], [4.641, 3.875, 6.001], [8.658, 1.087, 2.587], [9.331, 6.027, 4.032], [0.587, 7.623, 10.608], [6.309, 5.501, 9.086], [9.427, 0.179, 0.226], [5.845, 2.804, 8.75], [10.717, 1.832, 7.129], [0.953, 5.706, 7.909], [5.791, 9.647, 4.397], [0.703, 7.815, 5.123], [10.586, 0.803, 4.18], [0.423, 10.352, 6.151], [9.588, 3.008, 4.755], [0.784, 4.582, 10.28], [3.706, 8.208, 3.317], [2.155, 2.198, 8.979], [3.498, 2.992, 0.297], [5.907, 5.55, 0.961], [8.529, 6.122, 1.327], [9.171, 9.202, 2.605], [5.377, 10.6, 9.337]], "Zr": [[2.512, 7.523, 9.859], [1.909, 6.878, 6.571], [3.739, 2.552, 7.614], [7.217, 6.841, 10.549], [5.255, 9.621, 0.363], [7.285, 5.995, 2.996], [2.078, 1.163, 0.023], [10.196, 7.217, 8.81], [7.538, 10.326, 3.254], [9.149, 1.013, 5.876], [0.561, 6.394, 3.404], [10.17, 9.183, 0.831], [5.275, 4.055, 10.34], [9.685, 0.917, 9.113], [4.977, 7.685, 4.769], [4.301, 0.085, 5.207], [6.201, 2.636, 5.268], [4.268, 6.743, 1.743], [0.701, 3.671, 8.162], [0.002, 9.483, 4.273], [5.082, 5.486, 7.314], [6.626, 0.8, 8.054], [2.072, 4.379, 1.128], [10.425, 2.444, 2.908], [2.912, 4.224, 4.723], [9.645, 4.585, 0.342], [7.905, 3.936, 8.457], [1.661, 10.076, 7.793], [7.708, 8.447, 6.219], [2.603, 9.611, 2.246], [8.815, 4.698, 5.462]]}}, "structure_relaxed_by_dft": {"cubic_cell_side_angstrom": 10.757, "positions_angstrom": {"Hf": [[7.747, 1.835, 0.808], [4.398, 2.009, 2.082], [4.853, 8.758, 8.011], [1.347, 1.533, 5.509]], "N": [[1.087, 8.211, 7.96], [2.136, 3.275, 6.465], [4.956, 1.565, 3.963], [5.212, 1.252, 6.588], [3.436, 8.341, 0.688], [3.612, 0.282, 1.19]], "O": [[6.473, 9.655, 7.169], [1.477, 2.812, 3.943], [3.846, 4.362, 8.557], [9.652, 4.325, 7.294], [5.246, 6.041, 3.46], [7.776, 1.594, 9.518], [3.691, 6.112, 5.658], [8.829, 9.679, 5.033], [0.976, 10.429, 1.211], [1.0, 2.383, 1.252], [0.189, 4.729, 2.126], [5.873, 7.313, 6.744], [3.18, 9.426, 9.04], [0.716, 8.324, 2.578], [3.643, 6.975, 8.142], [7.058, 4.777, 6.731], [9.901, 2.99, 9.469], [7.229, 4.216, 4.106], [3.531, 3.713, 2.741], [9.006, 7.311, 7.05], [3.429, 5.67, 0.122], [1.255, 5.431, 5.041], [0.658, 10.705, 9.475], [8.818, 8.254, 10.059], [6.487, 0.125, 1.472], [6.186, 8.036, 1.446], [8.903, 5.693, 9.439], [7.486, 1.012, 4.75], [2.399, 5.963, 2.545], [7.156, 7.314, 4.47], [8.968, 3.266, 1.648], [2.327, 10.62, 4.085], [7.624, 3.849, 10.518], [3.737, 8.871, 6.179], [8.701, 10.738, 7.634], [5.802, 8.068, 9.672], [2.806, 0.671, 6.642], [5.916, 2.695, 1.068], [7.8, 2.321, 6.894], [4.652, 3.824, 5.956], [8.638, 1.144, 2.545], [9.323, 5.967, 4.002], [0.55, 7.631, 10.555], [6.249, 5.477, 9.089], [9.241, 0.221, 0.178], [5.749, 2.811, 8.712], [10.722, 1.827, 7.169], [0.958, 5.75, 7.894], [5.888, 9.547, 4.49], [0.757, 7.849, 5.08], [10.551, 0.826, 4.172], [0.413, 10.36, 6.135], [9.591, 3.023, 4.806], [0.859, 4.632, 10.274], [3.762, 8.248, 3.304], [2.154, 2.049, 8.929], [3.432, 2.921, 0.306], [5.939, 5.547, 0.996], [8.541, 6.176, 1.31], [9.111, 9.239, 2.547], [5.42, 10.596, 9.351]], "Zr": [[2.471, 7.467, 9.821], [1.931, 6.917, 6.535], [3.757, 2.49, 7.606], [7.211, 6.819, 10.498], [5.2, 9.608, 0.365], [7.286, 5.887, 2.968], [2.023, 1.154, 0.063], [10.148, 7.237, 8.729], [7.491, 10.355, 3.216], [9.16, 1.009, 5.878], [0.551, 6.381, 3.41], [10.106, 9.207, 0.776], [5.178, 4.092, 10.331], [9.696, 0.99, 9.08], [4.991, 7.602, 4.752], [4.284, 0.008, 5.162], [6.216, 2.587, 5.231], [4.293, 6.73, 1.741], [0.749, 3.714, 8.154], [10.742, 9.494, 4.241], [5.07, 5.434, 7.305], [6.624, 0.78, 8.028], [2.08, 4.341, 1.173], [10.356, 2.482, 2.921], [2.902, 4.244, 4.697], [9.652, 4.624, 0.339], [7.881, 3.856, 8.488], [1.64, 10.12, 7.826], [7.678, 8.389, 6.143], [2.536, 9.54, 2.237], [8.802, 4.724, 5.524]]}}, "run_times": ["melt and quench on the learned potential PET-MAD-S 1.6 (with VASP's single points, to correct its pressure), 6 runs (99 to 102 atoms): 6,177 to 6,622 s each on 4 vCPUs (AMD EPYC).", "r²SCAN+rVV10 relaxation in VASP, 6 runs (99 to 102 atoms): 284 to 1,037 s each on 16 vCPUs (AMD EPYC, Intel Xeon).", "r²SCAN response to a field in VASP, 4 runs (99 to 102 atoms): 997 to 2,695 s each on 16 vCPUs (AMD EPYC, Intel Xeon).", "r²SCAN+rVV10 force constants in VASP, 4 runs (99 to 102 atoms): 444 to 641 s each on 16 vCPUs (AMD EPYC, Intel Xeon).", "r²SCAN+rVV10 elastic constants in VASP, 6 runs (99 to 102 atoms): 710 to 1,204 s each on 16 vCPUs (AMD EPYC, Intel Xeon).", "HSE06 levels in VASP, 4 runs (99 to 102 atoms): 239 to 364 s each on 16 vCPUs (AMD EPYC, Intel Xeon).", "r²SCAN optical spectrum in VASP, 4 runs (99 to 102 atoms): 588 to 996 s each on 16 vCPUs (AMD EPYC)."]}